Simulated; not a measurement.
{"formula": "ScMgPd4In2", "space_group": "R-3m", "property": "optical response and colour of a metal", "method": {"name": "r²SCAN", "program": "dft", "known_error": "In our tests on 21 metals, its reflectance near 633 nm missed the measured one by 4 percentage points in the median, but by 19 to 28 in copper, TiN and AuAl₂, and in an earlier test by 38 in VN."}, "notes": ["The spectrum is that of independent particles, without local fields or spin–orbit coupling. The free electrons' damping isn't calculated, but taken as 0.1 eV. The transitions between bands are smeared by 0.1 eV, and their lifetimes, which would smooth peaks and dips, are left out.", "A reflectance is a flat surface's at normal incidence, and the colour is that of its mirror reflection in daylight. They and ε are means over polarisations. The film is free-standing and has that mean ε, and the sunlight is AM1.5G. The sphere is far smaller than the wavelength, and a value for a range is a mean over photon energy.", "The lowest plasmon is taken as the first energy at which ε₁ rises through zero with an ε₂ under 2, or under 5 if that zero is sharp. The strongest peak of energy loss can lie far higher. Over 8 eV ε₁ often grazes zero, so the plasmon can be many eV wide, and another zero could have counted. Its energy hasn't been tested against measurement."], "values": {"unscreened_plasma_energy_of_free_electrons_eV": 5.35, "least_unscreened_plasma_energy_over_polarisations_eV": 4.57, "polarisation_of_plasmon_and_onset": "across c", "lowest_plasmon_eV": 11.96, "interband_onset_eV": null, "reflectance_percent": {"450 nm": 43, "550 nm": 48, "633 nm": 51, "650 nm": 52}, "permittivity_at_633_nm": {"ε1": -3.1, "ε2": 12}, "interband_ε2": {"0.5 eV": 106, "0.75 eV": 39, "1 eV": 22, "1.25 eV": 12, "1.5 eV": 9.3, "2 eV": 11, "3 eV": 10, "5 eV": 7.5}, "plasmonic_quality_−ε1/ε2_at_633_nm": 0.26, "colour_CIELAB": {"L*": 75, "a*": 0, "b*": 5, "C*": 5}, "sunlight_absorbed_by_an_opaque_piece_percent": 36, "daylight_through_a_10_nm_film_percent": 36, "width_of_hyperbolic_range_eV": 0.0, "absorption_of_a_small_sphere_in_water_um2_per_um3": {"400 to 700 nm": 24, "700 to 1350 nm": 6.5}, "mean_interband_ε2_from_800_to_2500_nm": 30}, "structure": {"cell": {"a": 4.601, "c": 22.301}, "sites": [["Sc", "3a", 0, 0, 0], ["Mg", "3b", 0, 0, 0.5], ["Pd", "6c", 0, 0, 0.1239], ["Pd", "6c", 0, 0, 0.3754], ["In", "6c", 0, 0, 0.249]], "relaxed_in": "r²SCAN", "starting_structure": "a calculated one from the Alexandria database"}, "ground_state": {"method": "r²SCAN", "program": "dft", "energy_above_hull_meV_per_atom": 3, "magnetic_order": "none"}, "notes_on_the_results": {"notes": ["The free electrons' plasma energy is 5.35 eV (5.7 across c and 4.6 along c). The plasmon is given for light polarised across c, where the crystal conducts best. That polarisation's ε₁ first rises through zero at 2.62 eV, but with an ε₂ of 9.6 that is too damped to count as a plasmon. The lowest zero that is sharp, or has little loss, is the plasmon at 11.96 eV.", "Up to 8 eV, the mean ε₂ of the transitions between bands has a local peak of 11 at 2.1 eV. For light polarised across c, the ε₂ of the transitions between bands is already over 1 at 0.3 eV, the lowest energy that is looked at, so no onset is given. A clear window, in which it stays under 1 just above the plasmon, is looked for only where the plasmon lies under 5 eV.", "At 633 nm, depending on the polarisation, it reflects 48% across c and 56% along c, a contrast of 8 points.", "The absorption of a small sphere of it in water has no strong, clear peak between 0.5 and 5 eV, but rises to 63 μm² per μm³ by 5 eV. The sphere's plasmon needs ε₁ near −3.5 and a small ε₂.", "From 2.62 eV to 3.05 eV, ε₁ is negative for one polarisation and positive for another, and that is the widest of several such stretches. But to count as hyperbolic it has to be larger in size than ε₂ in both, and no such range is 0.05 eV wide. Within that stretch it comes nearest at 2.92 eV, where ε is 1.3 + 10i across c and −1.3 + 9.0i along c."]}, "run_times": {"this_property": ["r²SCAN single point with independent-particle optics (8 atoms, 500 k-points, 127 bands, k·p interpolation between the k-points): 78 s on 4 vCPUs (AMD EPYC)."]}}